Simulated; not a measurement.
{"film": "amorphous In–Ga–Zn oxide (In:Ga:Zn = 1:1:2)", "defect": "an oxygen vacancy", "method": "Plane-wave PAW DFT in VASP 6.6.1, with the potentials In_d, Ga_d_GW, Zn, O and H, at 450 eV, in a periodic amorphous cell of about 72 metal atoms, made self-consistent at the one k-point (¼, ¼, ¼). Each run begins with a rough one in PBEsol, which in a charged cell gives a BRMIX warning, as it starts from neutral atoms. Every run is a single point at a structure that r²SCAN relaxed in our DFT code, in a cell that a learned potential had quenched. A defect's structure is a minimum from a search about one site. It needn't be the lowest there, nor its charge the stable one. The cell has one defect for about 100 O, and a uniform background cancels any charge. Its O are matched to the perfect film's by the least movement, which also names any vacant site, and a distance from the defect is from the nearest of that site and its H. The O K edge is the absorption of X-rays by one O's 1s electron, in the dipole approximation, as the mean of three polarisations. The cell is made self-consistent, without spin, with a whole 1s electron or half of one taken from that O and from the cell, in the meta-GGA r²SCAN or LAK. With that density held, the empty levels are found at four special k-points. A line's energy is its level, plus the cost in total energy of the whole hole in the same functional, plus one constant for each method, which puts crystalline ZnO's highest peak at 537.6 eV, the median of seven published spectra, which span 1.1 eV. Lines are Gaussians, 1 eV wide at half height, and there are no vibrations or excitations of a second electron. Everything is for 528 to 548 eV. The edge is where the cross-section first reaches 0.25 Mb, the mean energy is weighted by it, and a peak is a maximum that stands out by 3% of the highest. An initial-state shift is the depth of r²SCAN's 1s level with no hole, less the mean in the perfect cell. For that, the levels of the half of the atoms that lie furthest from the defect are aligned with the perfect cell's. The O is the hydroxyl's, or at a vacancy the one within 4 Å whose level the vacancy changes most, up or down. It's compared with the O at the same site of the perfect film. A film's spectrum would be the mean over all its O. In, Ga and Zn count as bonded to O within 2.65, 2.35 and 2.5 Å, and to H within 2.45, 2.2 and 2.25, and H to O within 1.3.", "film's_making": "The film is modelled by 8 cubic, periodic and stoichiometric cells of 162 atoms, with no surface and no hydrogen of their own. A learned potential cooled each from a melt, at 30 K/ps from 1,900 to 700 K, at no pressure. Most compositions were cooled more slowly, but those like this one then tend to crystallise. r²SCAN relaxed the cells to zero pressure, though a cube keeps a shear stress of about 1 GPa, and aged them: it put a vacancy (neutral, and +2) or a proton at each O, or a hydride beside each metal atom, relaxed, undid that and relaxed again, and kept any form that was over 0.04 eV lower with no O–O or metal–metal bond. A wider search can still find lower ones. A sputtered or ALD film isn't made so, and its structure may differ.", "known_errors": "At three sites in r²SCAN with a whole hole, a 3×3×3 mesh in place of the four k-points changed the cross-section by 1% on average, and moved the edge and peaks by at most 0.1 eV, though a faint peak can come or go. No larger cell was tried, and no second code has repeated a spectrum.", "lab_check": "Six measured peaks of crystalline β-Ga₂O₃, In₂O₃ and Mg(OH)₂ were compared with our nearest ones. On the scale that we had fixed beforehand, from the highest peaks of ZnO and MgO, r²SCAN's with a whole hole were 1.0 eV off on average, or 30% of the peaks' spacing, which misses our bar of 15%. That matched different peaks of MgO, so after seeing the spectra we set the scale here on ZnO alone. On it the miss is 0.5 eV (15%) with a whole hole in either functional, which is no fresh test. Half a hole does as well on the oxides, but gives no separate first peak in the hydroxide. The heights weren't checked, and we found no measured spectrum of a film like these or of a defect.", "series": "O K edges: oxygen vacancies in amorphous In–Ga–Zn oxide (In:Ga:Zn = 1:1:2)", "cell": {"name": "cell 6, site 156", "atoms_with_no_defect": "In18 Ga18 Zn36 O90", "side_Å": 12.8, "film's_density_g/cm³": 5.67}, "charge": "0", "metals_about_the_vacant_site_in_the_perfect_film": "Ga2Zn", "atoms_within_4_Å_of_the_defect_or_described_below,_by_their_numbers_in_this_cell,_xyz_in_Å": "the vacant site: 0.00 0.00 0.00; Ga 35: 0.74 0.69 1.05; Ga 19: -1.14 -1.03 1.00; O 111: 2.56 0.39 0.62; O 153: -2.55 -1.12 -0.25; O 131: 0.58 2.78 0.64; O 108: -2.08 2.03 -0.32; O 147: -0.46 -2.79 1.05; O 144: 0.54 0.73 2.97; Ga 21: -3.06 0.53 -0.84; O 140: -0.20 -2.39 -2.25; O 95: 2.18 -2.47 0.21; Zn 63: 0.65 -3.16 -0.70; O 98: -2.23 -0.60 2.46; Zn 61: 3.22 -1.05 -0.61; O 73: 0.18 2.60 -2.38; Zn 41: -1.72 2.34 -2.27; Ga 31: -1.23 3.45 0.39; O 137: -2.55 0.63 -2.60; Ga 30: 1.69 3.18 -1.20; Zn 40: -1.29 0.48 3.70; Ga 23: 0.58 -1.49 -3.64", "about_this_form": ["The film doesn't go back once this defect is undone, so its changes include a lasting rearrangement."], "O": "atom 131", "is": "the most changed O within 4 Å", "neighbours_(and_how_many_O_each_metal_has)": "Ga at 1.95 Å (4 O), Zn at 2.05 Å (4 O), Ga at 2.14 Å (3 O), Ga at 2.19 Å (5 O)", "from_the_defect_Å": 2.92, "in_the_perfect_film": "Ga at 1.91 Å (4 O), Ga at 1.94 Å (4 O), Zn at 1.95 Å (4 O)", "moved_from_there_Å": 0.34, "initial-state_shift_in_r²SCAN_eV": 0.97, "of_which_the_change_from_the_perfect_film_eV": 0.46, "absorption_in_the_perfect_film": {"cross-section_in_Mb_at_every_0.5_eV_from_528_eV": {"r²SCAN, whole hole": "0.00 0.00 0.00 0.00 0.00 0.00 0.01 0.03 0.09 0.26 0.54 0.90 1.20 1.26 1.13 0.93 0.87 0.93 0.92 0.77 0.68 0.71 0.68 0.53 0.42 0.37 0.37 0.42 0.46 0.47 0.43 0.39 0.38 0.37 0.34 0.34 0.34 0.34 0.33 0.30 0.27", "r²SCAN, half a hole": "0.00 0.00 0.00 0.00 0.00 0.00 0.02 0.06 0.14 0.26 0.45 0.75 1.00 1.08 1.05 1.03 1.08 1.15 1.13 1.00 0.94 0.99 0.92 0.71 0.57 0.50 0.53 0.58 0.59 0.57 0.52 0.49 0.48 0.43 0.41 0.41 0.41 0.40 0.35 0.31 0.30", "LAK, whole hole": "0.00 0.00 0.00 0.00 0.00 0.00 0.01 0.04 0.12 0.31 0.61 0.94 1.15 1.17 1.07 0.95 0.88 0.90 0.86 0.73 0.65 0.67 0.61 0.49 0.41 0.37 0.36 0.41 0.47 0.46 0.41 0.38 0.38 0.37 0.33 0.33 0.33 0.33 0.32 0.28 0.26"}, "peaks_in_eV_(and_Mb)": {"r²SCAN, whole hole": "534.4 (1.27), 536.7 (0.94), 538.6 (0.72), 542.2 (0.47)", "r²SCAN, half a hole": "534.5 (1.08), 536.7 (1.16), 538.5 (0.99), 541.8 (0.59)", "LAK, whole hole": "534.3 (1.18), 542.2 (0.48)"}, "edge_eV": {"r²SCAN, whole hole": 532.48, "r²SCAN, half a hole": 532.48, "LAK, whole hole": 532.36}, "mean_energy_eV": {"r²SCAN, whole hole": 538.47, "r²SCAN, half a hole": 538.81, "LAK, whole hole": 538.4}}, "absorption_with_the_defect": {"cross-section_in_Mb_at_every_0.5_eV_from_528_eV": {"r²SCAN, whole hole": "0.00 0.00 0.00 0.00 0.00 0.00 0.01 0.06 0.13 0.32 0.74 1.25 1.56 1.51 1.18 0.87 0.68 0.63 0.62 0.63 0.62 0.62 0.66 0.62 0.48 0.38 0.36 0.39 0.44 0.46 0.40 0.33 0.34 0.40 0.39 0.33 0.32 0.35 0.33 0.31 0.30", "r²SCAN, half a hole": "0.00 0.00 0.00 0.00 0.00 0.01 0.04 0.08 0.16 0.34 0.65 1.09 1.51 1.63 1.44 1.12 0.91 0.83 0.81 0.82 0.79 0.83 0.87 0.79 0.62 0.50 0.48 0.55 0.58 0.52 0.42 0.41 0.47 0.47 0.41 0.38 0.40 0.39 0.36 0.34 0.35", "LAK, whole hole": "0.00 0.00 0.00 0.00 0.00 0.00 0.02 0.07 0.16 0.39 0.83 1.29 1.51 1.40 1.09 0.84 0.66 0.60 0.60 0.61 0.61 0.59 0.61 0.58 0.46 0.36 0.35 0.38 0.44 0.44 0.39 0.33 0.35 0.40 0.37 0.31 0.31 0.33 0.32 0.30 0.29"}, "peaks_in_eV_(and_Mb)": {"r²SCAN, whole hole": "534.2 (1.59), 539.1 (0.66), 542.4 (0.46), 544.7 (0.40)", "r²SCAN, half a hole": "534.4 (1.63), 539.0 (0.87), 541.9 (0.58), 544.3 (0.48)", "LAK, whole hole": "534.1 (1.52), 542.3 (0.45), 544.6 (0.40)"}, "edge_eV": {"r²SCAN, whole hole": 532.37, "r²SCAN, half a hole": 532.3, "LAK, whole hole": 532.26}, "mean_energy_eV": {"r²SCAN, whole hole": 538.2, "r²SCAN, half a hole": 538.4, "LAK, whole hole": 538.14}}, "change_from_the_perfect_film_eV": {"edge": {"r²SCAN, whole hole": -0.11, "r²SCAN, half a hole": -0.18, "LAK, whole hole": -0.11}, "mean energy": {"r²SCAN, whole hole": -0.26, "r²SCAN, half a hole": -0.41, "LAK, whole hole": -0.27}}, "run_times": ["r²SCAN ground state, with core levels and field gradients, in VASP, 2 runs (161 to 162 atoms): 538 to 575 s each on 16 vCPUs (AMD EPYC, Intel Xeon).", "r²SCAN single point with a core hole, and its absorption at that density, in VASP, 2 runs (161 to 162 atoms): 2,587 to 2,995 s each on 16 vCPUs (AMD EPYC).", "r²SCAN single point with half a core hole, and its absorption at that density, in VASP, 2 runs (161 to 162 atoms): 1,975 to 2,185 s each on 16 vCPUs (AMD EPYC, Intel Xeon).", "LAK single point with a core hole, and its absorption at that density, in VASP, 2 runs (161 to 162 atoms): 2,359 to 2,842 s each on 16 vCPUs (AMD EPYC).", "LAK ground state, with core levels and field gradients, in VASP, 2 runs (161 to 162 atoms): 626 to 690 s each on 16 vCPUs (AMD EPYC, Intel Xeon)."]}